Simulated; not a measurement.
{"formula": "LuNi2B2C", "space_group": "I4/mmm", "property": "relaxed structure and ground state", "method": {"name": "optB86b-vdW", "program": "VASP 6.6.1", "in_general": "The crystal is relaxed with density functional theory in VASP, a plane-wave PAW code, using optB86b-vdW, a nonlocal van der Waals functional, with spin. DFT starts from a learned potential's guess (PET-MAD or PET-OMat) where that lies near the starting structure, and from the starting structure too where the guess goes far. A few collinear magnetic orders are tried wherever a moment survives, and the relaxation keeps the starting symmetry unless such an order lowers it. All this is at 0 K, for perfectly ordered crystals, without zero-point energy, spin–orbit coupling or a Hubbard U. VASP gives the energies, forces and stresses, and our own optimiser moves the atoms and the cell, with the stress corrected for the finite cutoff."}, "structure": {"cell": {"a": 3.453, "c": 10.525}, "sites": [["Lu", "2a", 0, 0, 0], ["Ni", "4d", 0, 0.5, 0.25], ["B", "4e", 0, 0, 0.3585], ["C", "2b", 0, 0, 0.5]], "relaxed_in": "optB86b-vdW", "starting_structure": "a calculated one from the Materials Project", "before_relaxation": {"space_group": "I4/mmm", "cell": {"a": 3.466, "c": 10.546}, "sites": [["Lu", "2a", 0, 0, 0], ["Ni", "4d", 0, 0.5, 0.25], ["B", "4e", 0, 0, 0.359], ["C", "2b", 0, 0, 0.5]]}}, "values": {"volume_Å3_per_atom": 10.46, "density_g_per_cm3": 8.63, "formation_energy_eV_per_atom": -0.534, "band_gap_eV": 0.0, "magnetic_order": "none"}, "notes_on_the_results": {"notes": ["Relaxed LuNi₂B₂C: space group I4/mmm, 6 atoms in the primitive cell, 10.46 Å³ per atom, 8.63 g/cm³", "Neighbours: Lu has 4 C at 2.44 Å, 8 B at 2.86 Å, 8 Ni at 3.15 Å and 4 Lu at 3.45 Å. Ni has 4 B at 2.07 Å, 4 Ni at 2.44 Å and 4 Lu at 3.15 Å [NiB₄ tetrahedron]. B has 1 C at 1.49 Å and 4 Ni at 2.07 Å. C has 2 B at 1.49 Å (180° apart) and 4 Lu at 2.44 Å.", "Formation energy: −0.534 eV per atom, from hcp Lu (space group P6_3/mmc), ferromagnetic fcc Ni (space group Fm-3m), α-rhombohedral B (space group R-3m) and graphite (space group P6_3/mmc).", "Magnetism: no moments. No lower state came from starting with parallel or opposed spins.", "Band gap (optB86b-vdW): none, so it is a metal. The density of states at the Fermi level, averaged over about 0.1 eV, is 0.58 per eV per atom."]}, "run_times": {"this_calculation": ["VASP, optB86b-vdW single point, 12 runs: from 29 s (6 atoms, 392 k-points, light settings) to 2.3 min (12 atoms, 200 k-points, spin-polarised, light settings) on 16 vCPUs, summing to 13 min.", "The learned potential PET-OMat, finite-difference Hessian to precondition DFT's relaxation, 2 runs (6 atoms): 5 to 8 s each on 4 vCPUs.", "VASP, optB86b-vdW relaxation, 2 runs (6 atoms, 3 steps): 91 s (288 k-points) and 2.4 min (800 k-points) on 16 vCPUs.", "VASP, optB86b-vdW single point with band energies (6 atoms, 800 k-points, bands at 172 k-points): 73 s on 16 vCPUs (Intel Xeon).", "Together these used 4.8 vCPU-hours."]}}